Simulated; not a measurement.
{"formula": "C11H13ClF3N3O4S3", "space_group": "Cc", "property": "relaxed structure and formation energy", "method": {"name": "r²SCAN+rVV10", "program": "dft", "known_error": "On molecular and organic crystals with hydrogen in our tests, none with a Hubbard U, it put 14 formation energies 0.1 eV per atom below their measured enthalpies, and made volumes 5% too small, on average. Its competing phases and elements may have used any of our builds. Put on one zero, their energies agreed within 0.13 meV per atom in nine of ten, but about one magnetic run in fifty ended in another state."}, "notes": ["The hull is built from a list of measured and predicted phases of these elements, in the same method. Most of those were relaxed by a learned potential and then loosely by DFT, which in a few left the potential's cell as it was.", "The formation energy leaves out zero-point energy, which matters with so much hydrogen, and in our tests those of compounds rich in N–H bonds lay 0.06 to 0.19 eV per atom below their measured enthalpies.", "The cohesive energy is relative to free atoms, and not to free molecules.", "An organic compound can lie far above the hull and still keep, since its bonds change only over high barriers.", "The groups are judged by their atoms' distances, and leave out bonds to metals.", "A label such as C1 counts that element's sites, in the structure's order.", "Our list of phases has no other structure of this formula, so none was compared.", "In a crystal of molecules, the gap in r²SCAN+rVV10 was typically 35 to 45% narrower than by G₀W₀ in our tests."], "caution": "Some of these results are doubtful; see the notes after them.", "values": {"formation_energy_eV_per_atom": -0.433, "energy_above_hull_meV_per_atom": 298, "cohesive_energy_eV_per_atom": 4.49, "band_gap_eV": 3.42, "gap_is_direct": false, "least_direct_gap_eV": 3.45, "density_g_per_cm3": 1.78, "volume_Å3_per_atom": 10.8, "magnetic_order": "none", "covalent_groups_of_non_metals_per_formula_unit": {"C11H13ClF3N3O4S3": 1}, "dimensions_of_bonding": 0, "is_polar": true, "nearest_neighbours_Å": {"H–N": 1.01, "C–H": 1.08, "C–N": 1.34, "C–F": 1.35, "C–C": 1.37, "O–S": 1.43, "C–Cl": 1.73, "C–S": 1.75}, "neighbours": {"C1 and C4": "2 C at 1.38 to 1.42 Å (118 to 121° apart) and 1 S at 1.75 to 1.76 Å", "C2": "2 C at 1.37 and 1.41 Å (122° apart) and 1 Cl at 1.73 Å", "C3 and C11": "1 H at 1.08 Å and 2 C at 1.37 to 1.41 Å (C–C–C 120 to 121°)", "C5": "3 F at 1.35 Å and 1 C at 1.51 Å", "C6 and C8": "2 H at 1.09 Å (109 to 110° apart), 1 C at 1.51 to 1.52 Å and 1 S at 1.80 to 1.82 Å (C–C–S 105 to 113°)", "C7": "3 H at 1.09 Å and 1 N at 1.47 Å", "C9": "1 H at 1.10 Å, 2 N at 1.45 and 1.47 Å and 1 C at 1.52 Å", "C10": "1 N at 1.34 Å and 2 C at 1.41 and 1.42 Å", "H1": "1 N at 1.02 Å, facing 1 S at 2.60 Å (N–H···S 145°)", "H2": "1 N at 1.02 Å, facing 1 O at 1.93 Å (N–H···O 154°)", "H3, H4, H5, H6, H7, H8, H9, H10, H12 and H13": "1 C at 1.08 to 1.10 Å", "H11": "1 N at 1.01 Å, facing 1 O at 2.03 Å (N–H···O 138°)", "O1, O2, O3 and O4": "1 S at 1.43 to 1.45 Å", "N1": "2 H at 1.02 Å (115° apart) and 1 S at 1.62 Å", "N2": "2 C at 1.47 Å (116° apart) and 1 S at 1.65 Å", "N3": "1 H at 1.01 Å and 2 C at 1.34 and 1.45 Å (C–N–C 122°)", "S1 and S3": "2 O at 1.43 to 1.45 Å (118 to 120° apart), 1 N at 1.62 to 1.65 Å and 1 C at 1.75 to 1.76 Å", "S2": "2 C at 1.80 and 1.82 Å (104° apart)", "Cl": "1 C at 1.73 Å", "F1, F2 and F3": "1 C at 1.35 Å"}, "lowest_mixture_of_other_formulas": [{"formula": "NH4HF2", "space_group": "Pmna", "share_of_atoms": 0.316, "formation_energy_eV_per_atom": -1.183, "structure_is_from": "the Materials Project"}, {"formula": "C", "share_of_atoms": 0.237}, {"formula": "NH4Cl", "space_group": "P-43m", "share_of_atoms": 0.158, "formation_energy_eV_per_atom": -0.706, "structure_is_from": "the Materials Project"}, {"formula": "CO2", "space_group": "Pa-3", "share_of_atoms": 0.118, "formation_energy_eV_per_atom": -1.384, "structure_is_from": "the Materials Project"}, {"formula": "S", "share_of_atoms": 0.079}, {"formula": "NH4HCO3", "space_group": "Pccn", "share_of_atoms": 0.066, "formation_energy_eV_per_atom": -0.965, "structure_is_from": "the Materials Project"}, {"formula": "C3H3O3N3", "space_group": "C2/c", "share_of_atoms": 0.026, "formation_energy_eV_per_atom": -0.711, "structure_is_from": "the Materials Project"}], "energy_above_that_mixture_meV_per_atom": 298}, "structure": {"cell": {"a": 14.109, "b": 9.449, "c": 13.725, "beta": 116.18}, "sites": [["C", "4a", 0, 0.0359, 0], ["C", "4a", 0.0207, 0.3066, 0.9364], ["C", "4a", 0.0574, 0.1354, 0.0777], ["C", "4a", 0.0708, 0.2713, 0.0476], ["C", "4a", 0.2496, 0.0738, 0.4773], ["C", "4a", 0.2768, 0.2251, 0.5142], ["C", "4a", 0.2756, 0.3517, 0.9136], ["C", "4a", 0.3289, 0.239, 0.7392], ["C", "4a", 0.4057, 0.3215, 0.8378], ["C", "4a", 0.4561, 0.4322, 0.3878], ["C", "4a", 0.4646, 0.2914, 0.3582], ["H", "4a", 0.011, 0.477, 0.1698], ["H", "4a", 0.0577, 0.4071, 0.6045], ["H", "4a", 0.0925, 0.1081, 0.163], ["H", "4a", 0.2086, 0.2772, 0.5155], ["H", "4a", 0.2182, 0.277, 0.8581], ["H", "4a", 0.2522, 0.2908, 0.7007], ["H", "4a", 0.2969, 0.2787, 0.4553], ["H", "4a", 0.2566, 0.4579, 0.8785], ["H", "4a", 0.2714, 0.3496, 0.9907], ["H", "4a", 0.3204, 0.1318, 0.7637], ["H", "4a", 0.3703, 0.4995, 0.7321], ["H", "4a", 0.4288, 0.2626, 0.2732], ["H", "4a", 0.4851, 0.2772, 0.8643], ["O", "4a", 0.0723, 0.2192, 0.5572], ["O", "4a", 0.1894, 0.3107, 0.2505], ["O", "4a", 0.2211, 0.4591, 0.1177], ["O", "4a", 0.4518, 0.3754, 0.1278], ["N", "4a", 0.0742, 0.4859, 0.6604], ["N", "4a", 0.3816, 0.3052, 0.9311], ["N", "4a", 0.4065, 0.4697, 0.8111], ["S", "4a", 0.1487, 0.3901, 0.1508], ["S", "4a", 0.3884, 0.2394, 0.6456], ["S", "4a", 0.4817, 0.3671, 0.0407], ["Cl", "4a", 0.0278, 0.4771, 0.8937], ["F", "4a", 0.1573, 0.0659, 0.3864], ["F", "4a", 0.2401, 0.0089, 0.0523], ["F", "4a", 0.3239, 0.0135, 0.454]], "relaxed_in": "r²SCAN+rVV10", "before_relaxation": {"source": "a measured one from the Crystallography Open Database", "space_group": "Cc", "cell": {"a": 14.666, "b": 9.55, "c": 13.672, "beta": 116.15}, "sites": [["C", "4a", 0, 0.0278, 0], ["C", "4a", 0.0236, 0.2968, 0.9402], ["C", "4a", 0.057, 0.1243, 0.0793], ["C", "4a", 0.0713, 0.2597, 0.0516], ["C", "4a", 0.2591, 0.0498, 0.4878], ["C", "4a", 0.2667, 0.1996, 0.5137], ["C", "4a", 0.2805, 0.3603, 0.9162], ["C", "4a", 0.3277, 0.242, 0.7367], ["C", "4a", 0.4029, 0.3214, 0.8343], ["C", "4a", 0.4577, 0.438, 0.3879], ["C", "4a", 0.4673, 0.2976, 0.3604], ["H", "4a", 0.0276, 0.478, 0.1769], ["H", "4a", 0.0636, 0.434, 0.6119], ["H", "4a", 0.0868, 0.0973, 0.1538], ["H", "4a", 0.2053, 0.2285, 0.5214], ["H", "4a", 0.2263, 0.3019, 0.8632], ["H", "4a", 0.2601, 0.2871, 0.7075], ["H", "4a", 0.2677, 0.2528, 0.4521], ["H", "4a", 0.2716, 0.4572, 0.8899], ["H", "4a", 0.2775, 0.357, 0.9863], ["H", "4a", 0.3211, 0.1443, 0.757], ["H", "4a", 0.3766, 0.498, 0.7409], ["H", "4a", 0.4347, 0.2686, 0.2864], ["H", "4a", 0.4717, 0.2805, 0.8548], ["O", "4a", 0.064, 0.2293, 0.5543], ["O", "4a", 0.1808, 0.2967, 0.2556], ["O", "4a", 0.2208, 0.4372, 0.1271], ["O", "4a", 0.4523, 0.3709, 0.1275], ["N", "4a", 0.0779, 0.4983, 0.663], ["N", "4a", 0.3802, 0.3073, 0.9299], ["N", "4a", 0.4065, 0.4678, 0.8087], ["S", "4a", 0.1472, 0.3747, 0.1565], ["S", "4a", 0.377, 0.2452, 0.636], ["S", "4a", 0.4793, 0.3605, 0.0392], ["Cl", "4a", 0.0333, 0.4661, 0.8994], ["F", "4a", 0.1735, 0.0177, 0.399], ["F", "4a", 0.2578, 0.03, 0.0681], ["F", "4a", 0.3358, 0.0033, 0.4684]]}}, "measured": ["Measured at 120 K: a = 14.666 Å, b = 9.550 Å, c = 13.672 Å and β = 116.15° (Gelbrich et al., Acta Crystallographica E, 2010; COD 2226565). The relaxed volume is 4.5% smaller. In the measured cell, the relaxed fractional coordinates put the farthest atom 0.50 Å from its measured place. One C atom's nearest C in the measured crystal lies at 1.47 Å, and in the relaxed one those two lie 1.51 Å apart. Either the calculation or the measurement may be at fault, since published coordinates are often much less sure than the cell."], "notes_on_the_results": {"notes": ["DFT reaches this structure both by itself and after a learned potential has taken the relaxation's first steps. No distortion of lower symmetry was looked for, except any that an order of spins or orbitals brings, so the crystal may be unstable against one.", "The crystal's relaxation moved far from the starting structure.", "The strongest bonds, judged by their lengths, form separate C₁₁H₁₃O₄N₃S₃ClF₃ groups, and the shortest contact between those is H–O at 1.93 Å. Between atoms other than H it is O–N at 2.87 Å.", "The formation energy is relative to graphite, H₂ molecules, O₂ molecules, N₂ molecules, orthorhombic S₈, Cl₂ molecules and F₂ molecules.", "No moments survive from a start with parallel spins.", "The band gap is indirect, from Γ to a point near k = (0, 0.44, 0). At their nearest, the two edges' k-points lie 0.29 Å⁻¹ apart. The least direct gap lies at a point near k = (0, 0.44, 0). Here k is in the reciprocal axes of the conventional cell."]}, "run_times": {"relaxation_and_ground_state": ["The learned potential PET-MAD, first guess at the structure, which DFT may not use (76 atoms): 45 s on 4 vCPUs (Intel Xeon).", "r²SCAN+rVV10 single point, 2 runs (76 atoms, 15 k-points, spin-polarised): 31 to 41 s each on 16 vCPUs (Intel Xeon).", "r²SCAN+rVV10 relaxation, 3 runs (76 atoms): from 40 s (63 k-points, 2 steps) to 97 s (15 k-points, 15 steps) on 16 vCPUs (Intel Xeon), summing to 3.2 min.", "r²SCAN+rVV10 single point with band energies, 2 runs (76 atoms, 15 k-points): 48 s (bands at 24 k-points) and 1.9 min (bands at 59 k-points) on 16 vCPUs (Intel Xeon).", "Together these used 1.9 vCPU-hours."]}}